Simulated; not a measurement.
{"formula": "CoIr3", "space_group": "C2/m", "property": "surface energy and work function", "of": {"face": "(0 0 1)", "termination": "half a plane of Co, with Ir at 1.12 Å beneath it as cut"}, "method": {"name": "r²SCAN on a slab", "program": "dft", "known_error": "In our r²SCAN tests on four faces of Fe and Ni, work functions were 0.25 to 1.0 eV too low, and Fe's mean surface energy matched measurement; other magnets' are untested."}, "notes": ["The slab was started in the crystal's magnetic order, and no other was tried at the face.", "The surface stress is rough: in our test on one face of a metal, it went from 0.8 to 1.9 N/m with the mesh and the thickness.", "The moments are sizes, for each element's outermost atoms, however deep those lie. Each is within a sphere whose radius is about 0.4 of its atom's shortest bond, so a change in that bond at the face changes the value by that alone.", "The cut leaves half of one plane on each side, and a face that ends in a whole plane can have very different values.", "The cut breaks 42.0 Co–Ir (2.66 to 2.68 Å) and 16.8 Ir–Ir (2.64 to 2.66 Å) bonds per nm², for the two new faces together.", "The slab is bare and stoichiometric. A learned potential (PET-OMat) chose its cut and starting positions, from which r²SCAN relaxed it. A reconstruction may have been missed, and no other thickness was tried.", "The values leave out spin–orbit coupling.", "The remaining notes are on the crystal's structure and ground state.", "r²SCAN puts the magnetic metals Cr, Fe and Co too low in energy beside many of their compounds, so one that has been made can seem unstable, most of all where that element is among its competing phases.", "r²SCAN can give a metal moments that are too large, or that the real one lacks, and can choose the wrong order."], "values": {"surface_energy_J_per_m2": 2.94, "work_function_eV": 4.75, "tensile_surface_stress_averaged_over_directions_N_per_m": 1.8, "outer_atoms_move_out_from_slab_middle_A": {"Co": -0.19}, "moment_within_spheres_of_topmost_atoms_μB": {"Co": 2.21}, "their_moment_within_spheres_in_the_crystal_μB": {"Co": 1.96}}, "structure": {"cell": {"a": 8.836, "b": 2.693, "c": 4.62, "beta": 100.29}, "sites": [["Co", "2a", 0, 0, 0], ["Ir", "2d", 0, 0.5, 0.5], ["Ir", "4i", 0.2507, 0, 0.7532]], "relaxed_in": "r²SCAN", "starting_structure": "a calculated one from the Alexandria database", "slab": {"atoms": 48, "thickness_A": 13.6, "surface_cell": {"a": 2.69, "b": 17.67, "gamma": 90.0}}}, "ground_state": {"method": "r²SCAN", "program": "dft", "energy_above_hull_meV_per_atom": 4, "magnetic_order": "antiferromagnetic"}, "notes_on_the_results": {"notes": ["Another cut of this face gives 2.93 J/m², as the mean of its two sides."]}, "run_times": {"this_property": ["The learned potential PET-OMat, first guess at the structure, which DFT may not use (16 atoms): 10 s on 4 vCPUs (AMD EPYC).", "The learned potential PET-OMat, screening and relaxations of candidate slabs, 3 runs (at most 96 atoms): from 24 s (1 face) to 2.2 min (13 faces) on 16 vCPUs, summing to 3.5 min.", "r²SCAN relaxation in a fixed cell, 4 runs (spin-polarised, cell with vacuum): from 81 s (32 atoms, 56 k-points, 4 steps) to 5.5 min (80 atoms, 16 k-points, 6 steps) on 16 vCPUs, summing to 12 min.", "r²SCAN single point, 7 runs (spin-polarised): from 53 s (16 atoms, 1,260 k-points) to 9.6 min (80 atoms, 36 k-points, cell with vacuum) on 16 vCPUs, summing to 26 min.", "Together these used 11 vCPU-hours.", "These runs were for 4 cuts of its faces together."]}}